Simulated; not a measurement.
{"formula": "BaCuScS3", "space_group": "Cmcm", "property": "point defect", "of": {"defect": "F on S's site", "site": ["S", "4c", 0, 0.9375, 0.25]}, "method": {"name": "HSE06 supercell at one k-point, with the atoms held where r²SCAN left them after a search in PBEsol, and corrected for its size", "program": "VASP 6.6.1, with our DFT code for the band gap and the permittivities, and pydefect 0.10.1 for the correction", "known_error": "Twenty donors' levels were 0.13 eV from measured ones on average, but the eight deeper than 0.1 eV were 0.3 off and the worst 1.2."}, "notes": ["Charges from +1 to −1 were calculated, in a supercell of 60 atoms whose images lie 9.8 Å apart. There, at one mean-value k-point, away from Γ, VASP relaxed eleven defect structures with PBEsol, and then, with r²SCAN, the best at each charge that the defect held. A relaxation stops, often at its first step in the second functional, once it is predicted to gain under 4 meV more in the first or 8 meV in the second, and that gain is counted. One that runs out of steps may have up to 50 meV left. The size correction (after Kumagai and Oba) uses a static permittivity of 13.6 to 19.8 by axis. Of two sites it is on the one that is lowest at a charge of +1, by 0.03 eV in PBEsol. Its other charges were started only there, and on another site its levels may differ.", "Only the nearest neighbours are listed, so longer bonds may be left out.", "A shallow level's depth isn't the hybrid's own, since the model takes its mass and permittivity from the study in r²SCAN.", "The remaining notes are on the crystal's structure and ground state.", "r²SCAN puts Cu's and Ag's filled d levels too high, so such a compound's gap is typically 0.6 to 1.1 eV too narrow, and can close."], "caution": "Some of these results are doubtful; see the notes after them.", "values": {"host_band_gap_eV": 1.77, "stable_charges": [1, 0], "transition_levels": [{"charges": "+1/0", "above_valence_band_eV": 1.74, "below_conduction_band_eV": 0.03, "kind": "shallow donor"}]}, "structure": {"cell": {"a": 3.894, "b": 13.446, "c": 9.804}, "sites": [["Ba", "4c", 0, 0.256, 0.25], ["Cu", "4c", 0, 0.5329, 0.25], ["Sc", "4a", 0, 0, 0], ["S", "4c", 0, 0.9375, 0.25], ["S", "8f", 0, 0.3732, 0.5544]], "relaxed_in": "r²SCAN", "starting_structure": "a calculated one from the Materials Project"}, "ground_state": {"method": "r²SCAN", "program": "our DFT code", "energy_above_hull_meV_per_atom": 0, "magnetic_order": "none"}, "notes_on_the_results": {"notes": ["VASP then ran HSE06 on two of the defect's structures and on the perfect cell, with the atoms held. Those are the states that were stable in r²SCAN or might become so, and the hybrid hasn't tested any other charge. The valence-band top is the perfect cell's highest level, moved by r²SCAN's step from its k-point to the true top, and the gap of 1.8 eV is HSE06's by our DFT code.", "As the Fermi level rises through the gap, the defect's charge goes from +1 to 0. (+1/0) is shallow: no deeper state of its electron was found, and a hydrogen-like model with a calculated band mass of 0.7 free-electron masses binds it by roughly 0.032 eV. No negative state was found to be stable in the gap.", "Counting from the valence-band top, the study from r²SCAN's energies, in the same gap, has (+1/0) shallow, about 0.032 eV from the conduction-band bottom by a hydrogen-like model.", "At a charge of +1, it has 1 Sc at 2.07 Å and 2 Ba at 2.81 Å, where S had 2 Cu at 2.33 Å, 2 Sc at 2.59 Å and 2 Ba at 3.12 Å (of which 2 Cu are now 3.03 Å away and 1 Sc is now 3.44 Å away), and lies 0.6 Å off the site.", "In HSE06 some of the charge is in a band at a charge of 0, so that state is left out.", "At a charge of −1 the extra electrons spread widely from each of the search's usual starting structures that settled in PBEsol, whose conduction band lies too low. So four distorted starting structures were relaxed again at a k-point where that band lies 0.35 eV higher. None gave a settled structure with those electrons localised in the gap. A DX centre isn't ruled out.", "These further numbers aren't settled. A state at a charge of 0 isn't counted, since some of the charge is in a band. If it is counted, then by HSE06's own states, at +1 and 0, (+1/0) lies 0.16 eV inside the conduction band. The energy of so spread an electron depends on the cell. At its one k-point, the perfect crystal's lowest empty level lies 0.35 eV above the conduction-band bottom, and the electron gains up to 0.10 eV by exchange with itself."]}, "run_times": {"this_property": ["Our DFT code, r²SCAN single point (12 atoms, 48 k-points): 8 s on 4 vCPUs (AMD EPYC).", "Our DFT code, HSE06 single point with band energies (12 atoms, 81 k-points, bands at 1 k-point): 2.0 min on 16 vCPUs (AMD EPYC).", "Our DFT code, r²SCAN single point with band energies (12 atoms, 96 k-points, bands at 4 k-points): 14 s on 4 vCPUs (AMD EPYC).", "Our DFT code, r²SCAN DFPT Γ-point phonons, permittivity and Born charges with their ground state (12 atoms, 96 k-points, further k-points of its own for the field's response): 51 s on 16 vCPUs (AMD EPYC).", "pydefect, finite-size charge corrections, 11 runs: 2 to 3 s each on 4 vCPUs, summing to 30 s.", "Its runs, timed or not, include those on the perfect crystal, and the semilocal search for the defect's structures."]}}